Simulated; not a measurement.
{"formula": "Li2ZrWN4", "space_group": "Pmn2_1", "property": "band gap", "method": {"name": "HSE06, without phonons or spin–orbit coupling, but for the values that name the coupling", "program": "dft", "known_error": "In our tests on 150 semiconductors to which it gave 1 to 4 eV, HSE06 missed the measured gap by 0.3 eV on average, and was up to about 1 eV too narrow in ionic ones."}, "notes": ["HSE06's band edges were sought on its k-mesh, at points where the ground state's bands lie at or near their edges, and where its own levels pointed to a narrower gap. So a place that symmetry doesn't fix is usually taken from those bands, and is only rough.", "The change that spin–orbit coupling makes to the gap is from HSE06 made self-consistent with it.", "Coordinates of k are in the reciprocal axes of the conventional cell."], "values": {"band_gap_eV": 3.17, "gap_type": "indirect", "valence_top_at": "zone-boundary point k = (0.5, 0, 0.5)", "conduction_bottom_at": "near k = (0, 0.09, 0.24)", "least_direct_gap_eV": 3.48, "least_direct_gap_at": "near k = (0, 0.22, 0.18)", "band_gap_with_spin_orbit_eV": 3.13, "least_direct_gap_with_spin_orbit_eV": 3.44}, "structure": {"cell": {"a": 6.884, "b": 6.413, "c": 4.386}, "sites": [["Li", "4b", 0.2434, 0.1478, 0], ["Zr", "2a", 0, 0.6646, 0.0015], ["W", "2a", 0, 0.3174, 0.458], ["N", "2a", 0, 0.3345, 0.0351], ["N", "2a", 0, 0.6121, 0.5109], ["N", "4b", 0.2371, 0.1756, 0.5178]], "relaxed_in": "r²SCAN", "starting_structure": "a calculated one from the Alexandria database"}, "ground_state": {"method": "r²SCAN", "program": "dft", "energy_above_hull_meV_per_atom": 15, "band_gap_eV": 2.48, "band_gap_with_spin_orbit_eV": 2.45, "magnetic_order": "none"}, "run_times": {"this_property": ["HSE06 single point with band energies, 2 runs (16 atoms): 21 s (54 k-points, bands at 10 k-points) and 21 s (24 k-points, bands at 3 k-points) on 16 vCPUs (Intel Xeon).", "HSE06+SOC single point with band energies (16 atoms, 24 k-points, bands at 3 k-points): 3.0 min on 16 vCPUs (Intel Xeon).", "Together these used 59 vCPU-minutes."]}}